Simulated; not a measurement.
{"formula": "Pt3Te4", "space_group": "R-3m", "property": "dilute substitutional solute", "of": {"solute": "Ca"}, "method": {"name": "r²SCAN+rVV10 supercell, relaxed in a fixed cell and corrected for its strain", "program": "dft", "known_error": "In pure non-magnetic metals, plain r²SCAN missed 22 measured heats of solution by 0.13 eV on average and up to 0.5, 32 changes of volume by 0.6 Å³ and up to 3.8, with transition metals' the worst, and 18 bindings with a vacancy by 0.07 eV and up to 0.2, and all three heats at saturation were 0.3 to 0.7 eV too high; no compound was checked."}, "notes": ["One atom of Ca took the place of one of Te or Pt in a supercell of 49 atoms that repeats every 10.6 Å, and the atoms were relaxed in the fixed cell. Each of four unlike sites was calculated.", "An element's sites are numbered in the order in which the structure lists them.", "The values leave out spin–orbit coupling."], "structure": {"cell": {"a": 3.996, "c": 35.965}, "sites": [["Pt", "3a", 0, 0, 0], ["Pt", "6c", 0, 0, 0.1464], ["Te", "6c", 0, 0, 0.2949], ["Te", "6c", 0, 0, 0.4459]], "relaxed_in": "r²SCAN+rVV10", "starting_structure": "a measured one from the Crystallography Open Database"}, "values": {"replaces": "Te", "site": ["Te", "6c", 0, 0, 0.2949], "heat_of_solution_from_its_element_eV": -1.85, "chemical_potential_of_the_replaced_atom_for_that_heat_from_its_element_eV": -0.65, "heat_of_solution_at_saturation_eV": 1.36, "change_of_volume_Å3_per_solute_atom": 2.3}, "ground_state": {"method": "r²SCAN+rVV10", "program": "dft", "energy_above_hull_meV_per_atom": 0, "magnetic_order": "none"}, "notes_on_the_results": {"notes": ["Its heat of solution on Te1 is −1.85 eV, counted from fcc Ca (space group Fm-3m), so dissolving it gives off heat. That is for the growth of the host that favours the solute most, with a chemical potential, counted from the element at 0 K, of −0.65 eV for Te, in equilibrium with solid PtTe from the Materials Project. The heat would be −1.61 eV on Te2, −0.36 eV on Pt2 and −0.35 eV on Pt1, in the growth that favours each. So those differences needn't be site preferences. The Ca prefers the site of Te1 to that of Pt2 by 1.65 eV where the host is grown poorest in Te, and the site of Te1 to that of Pt2 by 1.36 eV where it is poorest in Pt. At saturation the heat on Te1 is 1.36 eV, with chemical potentials, counted from the elements at 0 K, of −3.20 eV for Ca and −0.65 eV for Te, in equilibrium with solid PtTe from the Materials Project and solid CaTe from the Materials Project. The higher the heat at saturation, the less dissolves.", "With the Ca on Te1, relaxing moves the nearest atoms: 3 Pt by 0.07 Å outwards. The Ca ends 0.32 Å off the site, and as nearest neighbours has 3 Pt at 2.93 Å and 3 Te at 3.30 Å. By the cell's stress and the host's bulk modulus, each atom of Ca would swell the crystal by 2.3 Å³, or 10% of a mean atom's volume. This state has no moments, and no run started with one on the solute.", "On Te2 the Ca would change the volume by +3.0 Å³, and has 3 Pt at 2.82 Å and 3 Te at 3.32 Å. On Pt2 it would change the volume by +12.6 Å³, and has 3 Pt at 2.86 Å and 6 Te at 2.98 to 3.41 Å. On Pt1 it would change the volume by +12.9 Å³, and has 6 Te at 2.97 Å.", "No site between the atoms was calculated. Each cell was relaxed again after the Ca had been pushed 0.3 Å off its place, so that no symmetry could hold it. That gained no more than 0.02 eV. A lower form may still have been missed. Zero-point motion and the entropy of vibrations are left out."]}, "run_times": {"this_property": ["Choice of a supercell: 4 s on 16 vCPUs (AMD EPYC).", "r²SCAN+rVV10 single point (7 atoms, 1,008 k-points): 28 s on 16 vCPUs (AMD EPYC).", "r²SCAN+rVV10 single point, 10 runs: from 37 s (7 atoms, 1,008 k-points) to 5.7 min (49 atoms, 144 k-points) on 16 vCPUs (AMD EPYC), summing to 25 min.", "r²SCAN+rVV10 relaxation in a fixed cell, 12 runs (49 atoms, 18 k-points): from 37 s (4 steps) to 1.7 min (6 steps) on 16 vCPUs (AMD EPYC), summing to 15 min.", "Together these used 11 vCPU-hours.", "Its runs, timed or not, include those on the perfect crystal, but not any shared ones behind its elements' energies and its competing phases."]}}